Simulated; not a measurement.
{"formula": "AgGaSiSe4", "space_group": "I-4", "property": "point defect", "of": {"defect": "Sr on Ag's site"}, "method": {"name": "r²SCAN+rVV10 supercell at one k-point, searched from several starting structures in PBEsol, corrected for its size, and set against HSE06's band edges", "program": "VASP 6.6.1, with our DFT code for the band edges and the permittivity, and pydefect 0.10.1 for the correction"}, "notes": ["Charges from +1 to −1 were calculated, in a supercell of 56 atoms whose images lie 11.5 Å apart. There, at one mean-value k-point, away from Γ, VASP relaxed twelve defect structures with PBEsol, and then, with r²SCAN+rVV10, the best at each charge that the defect held. A relaxation stops, often at its first step in the second functional, once it is predicted to gain under 4 meV more in the first or 8 meV in the second, and that gain is counted. One that runs out of steps may have up to 50 meV left. The size correction (after Kumagai and Oba) uses a static permittivity of 9.3 to 10.0 by axis.", "This Sr has its usual valence at a charge of +1, so at −1 the last electrons may be trapped on the host's atoms beside it. Only the nearest neighbours are listed, so longer bonds may be left out. HSE06 often makes so wide a gap too narrow, by a few tenths of an eV or, in the widest, by over 2 eV, so levels may lie further from one edge or both than is given, and one just inside the true gap may be missed. The edges' error also passes into the formation energies of charged states, and of those with a shallow or localised carrier.", "The remaining notes are on the crystal's structure and ground state.", "r²SCAN+rVV10 puts Cu's and Ag's filled d levels too high, so such a compound's gap is typically 0.6 to 1.1 eV too narrow, and can close."], "caution": "Some of these results are doubtful; see the notes after them.", "structure": {"cell": {"a": 5.749, "c": 10.253}, "sites": [["Ag", "2a", 0, 0, 0], ["Ga", "2c", 0, 0.5, 0.25], ["Si", "2b", 0, 0, 0.5], ["Se", "8g", 0.2146, 0.2336, 0.6346]], "relaxed_in": "r²SCAN+rVV10", "starting_structure": "a guess, made by putting other elements into a structure that a learned potential had relaxed, and scaling its cell"}, "values": {"host_band_gap_eV": 2.64, "stable_charges": [1, -1], "transition_levels": [{"charges": "+1/-1", "above_valence_band_eV": 2.02, "below_conduction_band_eV": 0.62}], "formation_energy_with_fermi_level_at_valence_band_top_eV": {"+1": 0.51, "-1": 4.55}, "formation_energy_with_fermi_level_in_mid_gap_eV": 1.83, "growth_for_these_energies": {"favours_the_defect": "most", "chemical_potentials_from_elements_at_0_K_eV": {"Sr": -4.38, "Ag": 0.0}, "in_equilibrium_with": ["elemental Ag", "solid SiSe₂ (structure by analogy)", "solid SrGa₂Se₄ from the Materials Project"]}}, "ground_state": {"method": "r²SCAN+rVV10", "program": "our DFT code", "energy_above_hull_meV_per_atom": 0, "magnetic_order": "none"}, "notes_on_the_results": {"notes": ["Aligned by the mean electrostatic potential, HSE06's valence-band top lies 0.38 eV below r²SCAN+rVV10's, and its conduction-band bottom 0.24 eV above r²SCAN+rVV10's, whose gap is 2.02 eV with the supercell's settings. Unless it is said below, a deep level stays put while those edges move, so its depth changes by that edge's shift.", "The level (+1/−1) takes more than one electron at once (negative U), and there the charge 0 lies 0.12 eV higher with its electron self-trapped (and its self-interaction taken out).", "At a charge of +1, it has 4 Se at 2.85 to 2.95 Å, where Ag had 4 Se at 2.63 Å, and lies 0.3 Å off the site. At a charge of −1, it has 5 Se at 2.83 to 3.26 Å and 1 Ga at 3.07 Å, where Ag had 4 Se at 2.63 Å, and lies 0.8 Å off the site, and one Se atom has moved 0.9 Å away from the defect's site.", "The following capture's numbers are only for information, and aren't settled, since one of its two states is never stable. At a charge of 0 the defect can capture a hole from the valence-band top, which frees 2.14 eV. The atoms then move, by 7.3 amu^½ Å in mass-weighted distance, and give 0.83 eV to phonons, so the emission peaks at 1.31 eV. Of that relaxation, 0.06 eV is the correction for the cell's size, mostly for the ions' polarisation beyond it. The motion and its forces are only those within the cell. By the forces that set off that motion, the phonons' mean energy is 20 meV, and so the Huang–Rhys factor is 42. That makes the band 0.30 eV wide at half its height in the cold, and 0.50 eV at 300 K. The two states' parabolas cross 0.51 eV up, which is the classical barrier to capture without light. Any error in HSE06's gap passes into these energies. This capture is at the level (+1/0), 2.14 eV above the valence-band top and 0.50 eV below the conduction-band bottom. That isn't among the levels above, since the state at a charge of 0 misses being stable by 0.12 eV where it comes nearest. In that state the electron traps itself. 32% of its orbital is on one Ga, with 43% in all on three Se nearby. The Ga's 4 bonds to Se, of 2.40 to 2.46 Å, lengthen by between 0.08 and 0.29 Å. The Ga moves 0.27 Å relative to those neighbours.", "With the Fermi level at the valence-band top, the formation energy is 2.65 eV at a charge of 0. By these runs that charge is never stable."], "on_the_method": {"known_error": "Twenty donors' levels were 0.15 eV from measured ones on average, but the seven deeper than 0.1 eV were 0.4 off and the worst 1.4; formation energies were 0.5 eV off for Schottky and Frenkel pairs, nearly all in halides, and a like calculation of neutral oxygen vacancies was 0.8 eV off."}}, "run_times": {"this_property": ["Our DFT code, r²SCAN single point, 2 runs (7 atoms): 9 s (4×4×4 k-mesh) and 13 s (245 k-points) on 4 vCPUs (AMD EPYC).", "Our DFT code, r²SCAN single point with band energies, 2 runs (7 atoms, 4×4×4 k-mesh): 8 s (bands at 13 k-points) and 14 s (bands at 63 k-points) on 4 vCPUs (AMD EPYC).", "Our DFT code, HSE06 single point with band energies (7 atoms, 4×4×4 k-mesh, bands at 3 k-points): 2.2 min on 16 vCPUs (Intel Xeon).", "Our DFT code, r²SCAN single point with band energies (7 atoms, 5×5×5 k-mesh, bands at 4 k-points): 14 s on 4 vCPUs (Intel Xeon).", "Our DFT code, r²SCAN DFPT Γ-point phonons, permittivity and Born charges with their ground state (7 atoms, 5×5×5 k-mesh, further k-points of its own for the field's response): 51 s on 16 vCPUs (Intel Xeon).", "pydefect, finite-size charge corrections, 21 runs: 2 to 3 s each on 4 vCPUs, summing to 43 s.", "Its runs, timed or not, include those on the perfect crystal, and any on an element, but not those behind its hull of competing phases."]}}